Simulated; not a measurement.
{"formula": "SrLa2Ta2N6", "space_group": "I4/mmm", "property": "Seebeck coefficient against doping and temperature", "of": {"carriers": "electrons"}, "method": {"name": "Boltzmann equation at a constant relaxation time, on r²SCAN's bands with spin–orbit coupling", "program": "The DFT code and BoltzTraP2 26.3.1", "known_error": "In our tests on 18 doped crystals with gaps under 1 eV in r²SCAN, it missed 76 measured coefficients by 24 μV/K in the median, and nine in ten by under 100. Our checks add no k-points between the lines that a note describes, so a value can occasionally be off by several times what they show, above all where many bands cross near an edge, as in a supercell."}, "notes": ["The undoped values hang on the gap, and the coefficient above all on the assumption that electrons and holes have the same relaxation time. At 300 K they hold only for a perfect crystal, since a real one's defects can outnumber so few carriers.", "Each mass is that of one parabolic band with as many electrons and the same conductivity or Seebeck coefficient. Those are of the electrons alone, and count the undoped crystal's own among them.", "While one sign of carrier conducts, the coefficient depends on how the relaxation time changes with energy, and not on its length. The second set of values has scattering in proportion to the density of states, which in doped crystals missed measurements by more, nearly always falling short, and sometimes had the wrong sign.", "The highest power factor is sought among the dopings of 10¹⁷ to 10²¹ per cm³ that give the coefficient the carriers' own sign, and leave the Fermi level within 0.5 eV of the gap.", "Doping only moves the Fermi level in the static crystal's bands, which is crude at 10²¹ per cm³. Phonon drag and polarons are left out, and whether the crystal can be so doped or so heated isn't calculated."], "caution": "Some of these results are doubtful; see the notes after them.", "structure": {"cell": {"a": 4.079, "c": 20.369}, "sites": [["Sr", "2a", 0, 0, 0], ["La", "4e", 0, 0, 0.1794], ["Ta", "4e", 0, 0, 0.3957], ["N", "4e", 0, 0, 0.3021], ["N", "8g", 0, 0.5, 0.0895]], "relaxed_in": "r²SCAN", "starting_structure": "a calculated one, made by putting other elements into a structure from the Materials Project or the Crystallography Open Database and relaxing it with the learned potential PET-OMat"}, "values": {"net_doping_per_cm3": [1e+18, 1e+19, 1e+20, 1e+21], "seebeck_coefficient_microvolt_per_K": {"300 K": [-477, -288, -143, -32], "600 K": [-217, -353, -219, -63], "900 K": [-127, -181, -246, -88]}, "seebeck_coefficient_with_scattering_by_density_of_states_microvolt_per_K": {"300 K": [-387, -194, -42, -28], "600 K": [-224, -279, -140, -53], "900 K": [-130, -166, -189, -73]}, "seebeck_coefficient_by_axis_microvolt_per_K": {"a": {"300 K": [-477, -288, -142, -32], "600 K": [-216, -353, -218, -63], "900 K": [-125, -180, -246, -88]}, "c": {"300 K": [-508, -340, -244, -56], "600 K": [-576, -493, -308, -97], "900 K": [-464, -448, -333, -123]}}, "conductivity_over_relaxation_time_1e18_per_ohm_m_s": {"300 K": [0.088, 0.84, 6.5, 46], "600 K": [0.33, 0.7, 5.7, 45], "900 K": [1.6, 1.8, 5.4, 44]}, "conductivity_over_relaxation_time_by_axis_1e18_per_ohm_m_s": {"a": {"300 K": [0.13, 1.3, 9.7, 68], "600 K": [0.49, 1.0, 8.5, 67], "900 K": [2.4, 2.7, 8.1, 65]}, "c": {"300 K": [0.00062, 0.0057, 0.057, 1.6], "600 K": [0.0033, 0.0094, 0.093, 1.6], "900 K": [0.023, 0.029, 0.12, 1.7]}}, "undoped_seebeck_coefficient_microvolt_per_K": {"300 K": -343, "600 K": -167, "900 K": -120}, "undoped_seebeck_coefficient_with_scattering_by_density_of_states_microvolt_per_K": {"300 K": -502, "600 K": -193, "900 K": -125}, "undoped_seebeck_coefficient_by_axis_microvolt_per_K": {"a": {"300 K": -342, "600 K": -166, "900 K": -118}, "c": {"300 K": -792, "600 K": -587, "900 K": -466}}, "undoped_conductivity_over_relaxation_time_1e18_per_ohm_m_s": {"300 K": 0.0041, "600 K": 0.31, "900 K": 1.6}, "undoped_conductivity_over_relaxation_time_by_axis_1e18_per_ohm_m_s": {"a": {"300 K": 0.0062, "600 K": 0.46, "900 K": 2.4}, "c": {"300 K": 2.2e-05, "600 K": 0.0029, "900 K": 0.023}}, "undoped_carriers_of_each_sign_per_cm3": {"300 K": 3.4e+16, "600 K": 3.4e+18, "900 K": 2e+19}, "fermi_level_above_the_conduction_band_bottom_eV": {"300 K": [-0.07, -0.01, 0.07, 0.27], "600 K": [-0.16, -0.1, 0.03, 0.27], "900 K": [-0.16, -0.14, -0.03, 0.26]}, "conductivity_mass_in_electron_masses": {"300 K": [0.32, 0.34, 0.44, 0.62], "600 K": [0.46, 0.46, 0.5, 0.63], "900 K": [0.53, 0.53, 0.55, 0.64]}, "seebeck_mass_in_electron_masses": {"300 K": [0.88, 0.93, 1.2, 1.1], "600 K": [1.2, 1.2, 1.2, 1.1], "900 K": [1.2, 1.2, 1.2, 1.0]}, "highest_power_factor_over_relaxation_time_1e10_W_per_m_K2_s": {"300 K": 13, "600 K": 31, "900 K": 45}, "doping_at_that_power_factor_per_cm3": {"300 K": 1e+20, "600 K": 2e+20, "900 K": 4e+20}, "seebeck_coefficient_at_that_power_factor_microvolt_per_K": {"300 K": -123, "600 K": -158, "900 K": -159}, "gap_of_these_bands_eV": 0.36}, "ground_state": {"method": "r²SCAN", "program": "dft", "energy_above_hull_meV_per_atom": 0, "magnetic_order": "none"}, "notes_on_the_results": {"notes": ["The undoped crystal's own electrons and holes change the coefficient by 10 μV/K or more up to 10¹⁹ per cm³ at 600 K and up to 10²⁰ at 900 K, and the second set's often at heavier doping and lower temperature too. Those values hang on the gap, and on giving electrons and holes the same relaxation time. r²SCAN usually makes a gap too narrow. HSE06 gives these bands a gap of 0.84 eV.", "The bands have a gap of 0.36 eV, against a gap of 0.35 eV without spin–orbit coupling. r²SCAN puts empty f bands too low and filled ones too high, so these results would be unreliable if the narrow f bands of La lay near a band edge, which this calculation doesn't tell.", "Within 0.3 eV of their bottom, the conduction bands have minima at Γ (one valley), at the zone-boundary point k = (0.5, 0.5, 0) (one valley, 0.07 eV higher) and at the zone-boundary point k = (0, 0, 1) (one valley, 0.07 eV higher). Here k is in the reciprocal axes of the conventional cell. Valleys with a barrier of under 15 meV between them count as one. Where two bands cross, the interpolation can make the crossing look like a valley.", "The sums count the calculated bands' states within 1.2 eV of the band edges, with BoltzTraP2's limit on the Fermi function's argument (fd._FD_XMAX) set to 60. For the second set, our script finds the mean squared velocity at each energy in bins of 0.005 meV, on up to eight randomly shifted k-meshes.", "BoltzTraP2 interpolated the bands from 216 k-points that symmetry leaves distinct, and misses further points near the edges by about 1 meV. The crystal's lattice planes lie up to 10.2 Å apart, so each k-point near a band edge was put on a line of 12 across the zone, at right angles to those planes. As a check, the sums were repeated with lines of half as many, and with a Fourier series that is smoother from one line to the next, each time with other random shifts. That changes the given tables of Seebeck coefficients and conductivities by 2% or less, with a coefficient's size taken as at least 86 μV/K and at most 500.", "The values without an axis are for grains of all orientations side by side. It can conduct under 5% as well along c as it does at best, so the coefficient there is of little use, and a few carriers of the other sign can set it.", "The remaining notes are on the crystal's structure and ground state.", "In r²SCAN, a gap as narrow as this crystal's is often half the real one, or less."]}, "run_times": {"this_property": ["r²SCAN+SOC single point with band energies, 4 runs (11 atoms, 100 k-points): from 9 s (bands at 22 k-points) to 15 s (bands at 54 k-points) on 16 vCPUs (AMD EPYC), summing to 47 s.", "r²SCAN+SOC single point with band energies (11 atoms, 100 k-points, bands at 84 k-points): 70 s on 4 vCPUs (Intel Xeon).", "BoltzTraP2, band interpolation and Boltzmann transport, 3 runs (11 atoms, 7 bands): from 12 s to 19 s (both of those: 216 irreducible k-points) on 4 vCPUs (AMD EPYC), summing to 47 s.", "BoltzTraP2, band interpolation and search for valleys (11 atoms, 7 bands, 138 irreducible k-points): 7 s on 4 vCPUs (Intel Xeon).", "Together these used 21 vCPU-minutes."]}}